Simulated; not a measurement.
{"formula": "Fe3Al2Si3O12", "space_group": "Ia-3d", "property": "relaxed structure and ground state", "method": {"name": "r²SCAN", "program": "VASP 6.6.1", "in_general": "The crystal is relaxed with density functional theory in VASP, a plane-wave PAW code, using r²SCAN, a meta-GGA functional, with spin. DFT starts from a learned potential's guess (PET-MAD or PET-OMat) where that lies near the starting structure, and from the starting structure too where the guess goes far. A few collinear magnetic orders are tried wherever a moment survives, and the relaxation keeps the starting symmetry unless such an order lowers it. All this is at 0 K, for perfectly ordered crystals, without zero-point energy, spin–orbit coupling, a Hubbard U or long-range dispersion forces. VASP gives the energies, forces and stresses, and our own optimiser moves the atoms and the cell, with the stress corrected for the finite cutoff."}, "caution": "Some of these results are doubtful; see the notes after them.", "structure": {"cell": {"a": 11.516}, "sites": [["Fe", "24c", 0.125, 0, 0.25], ["Al", "16a", 0, 0, 0], ["Si", "24d", 0.375, 0, 0.25], ["O", "96h", 0.034, 0.049, 0.6527]], "relaxed_in": "r²SCAN", "starting_structure": "a measured one from the Crystallography Open Database", "before_relaxation": {"space_group": "Ia-3d", "cell": {"a": 11.525}, "sites": [["Fe", "24c", 0.125, 0, 0.25], ["Al", "16a", 0, 0, 0], ["Si", "24d", 0.375, 0, 0.25], ["O", "96h", 0.034, 0.049, 0.6528]]}}, "values": {"volume_Å3_per_atom": 9.55, "density_g_per_cm3": 4.33, "formation_energy_eV_per_atom": -2.564, "cohesive_energy_eV_per_atom": 6.01, "band_gap_eV": 0.8, "least_direct_gap_eV": 0.8, "magnetic_order": "ferrimagnetic", "net_spin_moment_μB_per_formula_unit": 0.0, "largest_atomic_spin_moment_μB": 3.53}, "measured": ["Measured at 293 K: a = 11.525 Å (Physics and Chemistry of Minerals 19, 121, 1992; COD 9006109). That crystal was made under high pressure. The relaxed volume is 0.2% smaller. In the measured cell, the relaxed fractional coordinates put every atom within 0.01 Å of its measured place."], "notes_on_the_results": {"notes": ["Relaxed Fe₃Al₂Si₃O₁₂: space group Ia-3d, 80 atoms in the primitive cell, 9.55 Å³ per atom, 4.33 g/cm³", "Neighbours: Fe has 8 O (4 at 2.22 and 4 at 2.37 Å). Al has 6 O at 1.89 Å [AlO₆ octahedron]. Si has 4 O at 1.64 Å [SiO₄ tetrahedron, angles 100 to 114°]. O has 1 Si at 1.64 Å, 1 Al at 1.89 Å (Si–O–Al 132°) and 2 Fe at 2.22 and 2.37 Å. The shortest Fe–Si distance is 2.88 Å, Fe–Al 3.22 Å, Al–Si 3.22 Å, Fe–Fe 3.53 Å and Si–Si 3.53 Å.", "Formation energy: −2.564 eV per atom, from ferromagnetic bcc Fe (space group Im-3m), fcc Al (space group Fm-3m), Si (space group Fd-3m) and O₂ molecules.", "Magnetism: undecided, since a doubled cell would be over our limit of 80 atoms, and so no order that alternates from cell to cell was tried. The results here are for the lowest order that was found without doubling the cell, which is ferrimagnetic, with no net moment. Its opposed Fe moments are equal, as in an antiferromagnet, and it counts as ferrimagnetic only because the cell that was calculated lacks the symmetry that relates their sites in the structure above. Spins are opposed in half of the Fe–Fe pairs at 3.53 Å. The moments within atomic spheres, whose radii are about 0.4 of each atom's shortest bond and so grow with it, are Fe 3.50 and −3.53; O ±0.06 and 0.00 μB.", "This is the lowest state found from seven collinear starts. On the structure relaxed from parallel spins, rougher runs with fewer k-points give the states these energies in meV per Fe, by the share of Fe–Fe pairs that are opposed: 2/3 at 3.53 Å, 1/3 at 5.39 Å and all at 5.76 Å, −7.0; half at 3.53 Å, half at 5.39 Å and none at 5.76 Å, −6.0; this order (half at 3.53 Å, half at 5.39 Å and all at 5.76 Å), −5.7; 2/3 at 3.53 Å, 2/3 at 5.39 Å and none at 5.76 Å, −4.7; parallel, 0. With each relaxed and with the full k-points, this state lies 9.9 meV per Fe below parallel spins. The order that is lowest in the list has no final run to set against this one, so the pattern of the opposed spins is in doubt. The list leaves out further states, from −3.0 up.", "This order shifts atoms by up to 0.05 Å, which is averaged out in the structure above. Before that averaging, half of Fe has 8 O at 2.17 to 2.39 Å and half has 8 O (4 at 2.23, 2 at 2.34 and 2 at 2.37 Å).", "Band gap (r²SCAN): 0.80 eV, direct, at a point near k = (0.32, 0.32, 0.32). Both edges belong to the spin of the positive moments. The valence bands are as high at N, to within 0.01 eV. Here k is in the reciprocal axes of the conventional cell."], "on_the_method": {"caveats": ["The order that is lowest in the list has no final run to set against this one, so the pattern of the opposed spins is in doubt."]}}, "run_times": {"this_calculation": ["The learned potential PET-OMat, first guess at the structure, which DFT may not use (80 atoms): 12 s on 4 vCPUs (Intel Xeon).", "VASP, r²SCAN single point, 2 runs (80 atoms, light settings): 36 min (3×3×3 k-mesh) and 60 min (2×2×2 k-mesh, spin-polarised) on 4 vCPUs.", "VASP, r²SCAN single point, 10 runs (80 atoms, spin-polarised): from 31 min (3×3×3 k-mesh, light settings) to 97 min (32 k-points) on 16 vCPUs, summing to 8.4 h.", "The learned potential PET-OMat, finite-difference Hessian to precondition DFT's relaxation, 2 runs (80 atoms): 10 to 16 s each on 4 vCPUs.", "VASP, r²SCAN relaxation (80 atoms, 3×3×3 k-mesh, spin-polarised, 2 steps): 97 min on 16 vCPUs (Intel Xeon).", "VASP, r²SCAN relaxation (80 atoms, 3×3×3 k-mesh, spin-polarised, 3 steps): 78 min on 32 vCPUs (AMD EPYC).", "VASP, r²SCAN single point with band energies (80 atoms, 3×3×3 k-mesh, bands at 71 k-points, spin-polarised): 5.0 h on 32 vCPUs (AMD EPYC).", "Together these used 369 vCPU-hours."]}}